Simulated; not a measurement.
{"fragment": "CH4", "formula": "CH4", "covered_by": "CH3*, 9 in the cell, or 8.2 a nm²", "face": "Ir(211)", "about": "Part of a network of reactions for the thermal atomic layer deposition of Ir on itself. The slab was cut from the crystal at rev-vdW-DF2's lattice (a = 3.859 Å), and is 8.5 Å thick, with its lowest 50% of atoms held. It has (111) terraces three atoms wide, between (100) steps. In rev-vdW-DF2's tests of this slab with Cl, CO and an adatom, a finer k-mesh than the energies' moved an energy of adsorption by up to 0.008 eV (0.4%), a wider cell (where the site was the same) by 0.009 eV (0.5%), and more held layers by 0.02 eV (1.2%), where the percentages are of those energies' mean size.", "method": "Plane-wave PAW DFT in our DFT code. rev-vdW-DF2 made the structures and vibrations, from starts that learned potentials proposed, and r²SCAN+rVV10, optB88-vdW and RPBE are single points on those structures. optB88-vdW is close kin to rev-vdW-DF2, so their agreement shows little. RPBE has no dispersion, so it binds large fragments too weakly, to the slab and to each other. A star marks what is adsorbed. Energies are electronic, with no zero-point energy unless they say so. PET-MAD ran with D3 dispersion. The slab is Ir72, with its lowest 36 atoms held, in a cell of 1.09 nm² by 27.5 Å, with a dipole correction. Its k-mesh is 2×2 shifted for structures and 3×3 shifted for energies, which are extrapolated from a Gaussian smearing of 0.2 eV. Each energy had a search for lower electronic states. rev-vdW-DF2's also tested for a magnet, and the other methods have spin only where it found one. In a bond or a structure the slab's atoms are marked (s) and the layer's (l), and z is from the slab's highest atom under the layer alone. Atoms count as bonded within 1.22 times the sum of their covalent radii plus 0.1 Å, and hollows of different stacking aren't told apart. Wavenumbers are with the slab held still, so by the reduced mass the stretch of a bond to one of its atoms is too low, by up to about half where that atom is much the lighter. The layer is held still too, so the stretch of a heavy atom's bond to one of its light atoms can be several times too low. The layer's copies are spectators, and whatever the equation names is added to them. Every structure has that same count, which stay whole on the slab but are arranged anew, and its energy is taken against the layer alone, as its own search arranged it, which needn't be the lowest way. What is added can squeeze the spectators into the rest of a small cell, which can cost more than on a wide face at this coverage. Only a metal atom that is added, bare or in a complex, may bond to spectators, and not if one of its ligands is their like. Any other bond to one counts as another species, and so as another step. Whether such a layer would form, or last at a process's temperature, isn't tested here.", "the_layer_alone_in_rev-vdW-DF2": {"copies_by_their_bonds": {"C to 1 Ir": 9}}, "known_errors": ["Against 9 binding energies of H, O and small molecules on Ru, Rh and Ir, derived from measurements, the mean absolute error was 0.33 eV (29% of the mean size) in rev-vdW-DF2, 0.49 (43%) in r²SCAN+rVV10, 0.33 (29%) in optB88-vdW and 0.29 (25%) in RPBE. In rev-vdW-DF2, all of them were too strong. RPBE's error is mostly that of NH₃ and two alkanes, which it binds too weakly or not at all. In rev-vdW-DF2, 7 differences between them of over 0.2 eV (0.61 on average) were 25% off, and 100% had the right sign. So rev-vdW-DF2 missed our pass mark (0.2 eV and 25%, with differences under 50% off and 85% right in sign). Trends between faces are barely tested. No measured case had a halogen, a precursor or a large ligand, or was on Mo or a compound.", "That check is of clean faces. Among spectators only two values were checked, water's binding among O on Ru and CO's barrier to burning among O on Rh (with 0.44 of a layer, against the measured 0.5), and the mean absolute error was 0.18 eV (20% of the mean size) in rev-vdW-DF2, 0.33 (37%) in r²SCAN+rVV10, 0.18 (21%) in optB88-vdW and 0.27 (30%) in RPBE. These are too few for a pass.", "A lower arrangement may exist. A fragment that is no step's reactant has seldom had such a start.", "Of 161 random states and tops on covered faces, a search twice as long from another seed found one lower by over 0.1 eV for 29 (18%), by 1.12 eV at most, and only a higher one for 25. It found one for 1 of the 2 that had none.", "In 14 random cases with no spin in the narrower cells, VASP's r²SCAN+rVV10 gave the saddles' heights over their two ends within 0.008 eV of this program's on average (1.0% of their mean size), and 0.04 eV at worst."], "search": "The learned potential PET-MAD relaxed 68 starts, and then 32 changes to the lowest. Another learned potential relaxed the lowest again. DFT relaxed 5 of the proposed structures.", "reaction": "CH4(g) → CH4*", "its_energy_eV": {"covered": {"rev-vdW-DF2": -0.14, "r²SCAN+rVV10": -0.15, "optB88-vdW": -0.19, "RPBE": 0.07, "range": "0.26 eV, 189% of their mean size (0.05 eV without RPBE)", "signs": "differ, but only by RPBE's"}, "clean": {"rev-vdW-DF2": -0.22, "r²SCAN+rVV10": -0.36, "optB88-vdW": -0.22, "RPBE": 0.17}}, "rise_from_the_clean_face_eV": {"rev-vdW-DF2": 0.08, "r²SCAN+rVV10": 0.21, "optB88-vdW": 0.03, "RPBE": -0.1, "range": "0.31 eV, 295% of their mean size (0.18 eV without RPBE)", "signs": "differ, but only by RPBE's"}, "in_rev-vdW-DF2": {"bonded": "it lies clear of the slab", "bonded_on_the_clean_face": "no bond to the slab", "bonds_to_the_slab_Å": "none, and the nearest contact is 4.63 Å", "own_bonds_Å": {"C1–H2": 1.1, "C1–H3": 1.1, "C1–H4": 1.1, "C1–H5": 1.1}, "bader_charge_e": -0.0, "bader_charges_e": {"C1": -0.0, "H2": 0.0, "H3": -0.0, "H4": 0.0, "H5": -0.0}, "work_function_eV": {"the_layer_alone": 4.86, "with_it": 4.84}, "wavenumbers_cm-1": "10 48 51 73 84 92 1287 1288 1290 1504 1507 2946 3050 3053 3058", "to_the_nearest_spectators_Å": ["H5–H(l) 2.55", "H5–H(l) 2.59", "H3–H(l) 3.07"], "structure_Å": "C1 0.00 0.00 4.44; H2 0.55 0.35 5.33; H3 0.54 -0.84 3.99; H4 -1.00 -0.33 4.74; H5 -0.08 0.82 3.72; H(l) -1.32 1.89 1.76; H(l) 1.29 2.58 2.41; H(l) 1.10 -3.06 1.94"}, "run_times": ["a search for a fragment's layers with the learned potential PET-MAD (136 atoms): 8,563 s on 16 vCPUs (AMD EPYC).", "anneals by molecular dynamics, and relaxations with a learned potential, and not DFT (108 atoms): 134 s on one shared H100.", "relaxations with a learned potential, and not DFT, 2 runs (108 to 113 atoms): 1 s each on one shared H100.", "rev-vdW-DF2 relaxation of a slab in our DFT code, 9 runs (108 to 113 atoms): 175 to 409 s each on 16 vCPUs (AMD EPYC).", "rev-vdW-DF2 single point on a slab in our DFT code, with a search for lower electronic states, 4 runs (108 to 113 atoms): 54 to 383 s each on 16 vCPUs (AMD EPYC).", "a search for a fragment's poses with the learned potential PET-MAD (77 atoms): 119 s on 16 vCPUs (AMD EPYC).", "a search for a fragment's poses among spectators with the learned potential PET-MAD (113 atoms): 686 s on 16 vCPUs (Intel Xeon).", "r²SCAN+rVV10 single point on a slab in our DFT code, with a search for lower electronic states, 2 runs (108 to 113 atoms): 223 to 233 s each on 16 vCPUs (Intel Xeon).", "optB88-vdW single point on a slab in our DFT code, with a search for lower electronic states, 2 runs (108 to 113 atoms): 64 to 133 s each on 16 vCPUs (AMD EPYC, Intel Xeon).", "RPBE single point on a slab in our DFT code, with a search for lower electronic states, 2 runs (108 to 113 atoms): 58 to 101 s each on 16 vCPUs (AMD EPYC).", "rev-vdW-DF2 force constants of an adsorbate by finite differences in our DFT code (113 atoms): 658 s on 16 vCPUs (Intel Xeon)."]}